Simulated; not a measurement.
{"formula": "Ba2AmOsO6", "space_group": "Fm-3m", "property": "band gap", "method": {"name": "HSE06, without phonons or spin–orbit coupling", "program": "our DFT code", "known_error": "We have no test on such magnets, and in our tests on four magnetic dioxides of actinides HSE06 missed the measured gap by 0.3 eV on average."}, "notes": ["The least direct gap is taken within one spin.", "With americium this gap may depend on the code: in our one test, of its diiodide, VASP's was 0.4 eV narrower than our DFT code's.", "HSE06 with spin–orbit coupling isn't set up here for magnets.", "Spin–orbit coupling, which is left out, splits a partly filled f shell, and may change this gap markedly.", "The remaining notes are on the crystal's structure and ground state.", "Nearly all the compounds of Am from which the hull is built are copies of like elements' compounds, so a missing competing phase is likelier than usual.", "A partly filled 5f shell has several states in r²SCAN, and a calculation can end in one that is up to 0.1 eV per atom above the lowest, with another gap and another ranking of the magnetic orders. In our tests against measurement, r²SCAN bound trivalent americium too weakly, by about 0.8 eV for each Am atom, and tetravalent by 0.4. So it can make americium divalent where it really isn't.", "The ground state's moments on americium are the spins alone, without the orbital moments that spin–orbit coupling brings. In trivalent americium, the usual kind, the orbital moment cancels the spin, so americium may really have no moment.", "r²SCAN puts the filled 5f levels of americium too high and the empty ones too low, which can close a gap, and then makes its magnetic order unreliable.", "Without a U, r²SCAN can turn an insulating oxide or halide with moments into a metal.", "The magnetic orders were compared without spin–orbit coupling, which is strong on Os, and can change which is lowest.", "r²SCAN can give a metal moments that are too large, or that the real one lacks, and can choose the wrong order."], "caution": "Some of these results are doubtful; see the notes after them.", "values": {"band_gap_eV": 1.06, "gap_type": "indirect", "valence_top_at": "Γ", "conduction_bottom_at": "X", "least_direct_gap_eV": 1.17, "least_direct_gap_at": "X", "band_gap_with_spin_orbit_eV": null}, "structure": {"cell": {"a": 8.467}, "sites": [["Ba", "8c", 0.25, 0.25, 0.25], ["Am", "4a", 0, 0, 0], ["Os", "4b", 0.5, 0.5, 0.5], ["O", "24e", 0.267, 0, 0]], "relaxed_in": "r²SCAN", "starting_structure": "a guess, made by putting other elements into another crystal's structure, with its cell estimated from like compounds, by learned potentials and a fit to DFT's volumes"}, "ground_state": {"method": "r²SCAN", "program": "our DFT code", "energy_above_hull_meV_per_atom": 0, "band_gap_eV": 0.0, "band_gap_with_spin_orbit_eV": 0.0, "magnetic_order": "ferrimagnetic"}, "notes_on_the_results": {"notes": ["Both edges belong to the majority spin.", "HSE06's state is the lower of two that were found with the d or f orbitals filled differently, by 3 meV per atom.", "HSE06 can hold up moments and open a false gap in a compound of a 4d or 5d metal that is really a metal, as many ruthenates and molybdates are.", "The structure was relaxed as a metal's, since r²SCAN leaves it no gap.", "The remaining notes are on the crystal's structure and ground state.", "A distortion to a lower symmetry strains the crystal by up to 1.1% and shifts atoms by up to 0.02 Å, which is averaged out in the structure that is given.", "Spin–orbit coupling takes the ground state's density of states at the Fermi level from 0.08 to 0.12 per eV per atom."]}, "run_times": {"this_property": ["Our DFT code, HSE06 single point with band energies, 2 runs (10 atoms, 5×5×5 k-mesh, bands at 9 k-points, spin-polarised): 6.5 to 8.7 min each on 16 vCPUs (Intel Xeon).", "Our DFT code, PBEsol+U single point, 2 runs (10 atoms, 16 k-points, spin-polarised): 8 s each on 4 vCPUs (Intel Xeon).", "Our DFT code, PBEsol+U search for the lowest filling of the orbitals (10 atoms, 16 k-points, spin-polarised, light settings): 38 s on 4 vCPUs (Intel Xeon).", "Together these used 4.1 vCPU-hours."]}}